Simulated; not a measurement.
{"formula": "FePd5P", "space_group": "P4/mmm", "property": "Bader charges", "method": {"name": "r²SCAN, with Bader's analysis of the density", "program": "our DFT code", "known_error": "In our tests on over 100 crystals, our DFT code's and VASP's mean charges of an element differed by 0.01 e in the median, and by about 0.3 e at most, in perchlorates, where our DFT code's match a calculation with all the electrons."}, "notes": ["Sites are numbered by element in the order of the structure's list, and are given only where an element's atoms differ by 0.05 e or more.", "A Bader charge is not an oxidation state: in a salt it's usually smaller, and in an alloy it also counts how the atoms share the space.", "Our own script averages the atoms' charges, and gives any maximum of the density on a bond between two like atoms of a non-metal or metalloid to those atoms.", "Electrons between the atoms, as in an electride, count as an atom's unless the density has a maximum there.", "The remaining notes are on the crystal's structure and ground state.", "r²SCAN can give a metal moments that are too large, or that the real one lacks, and can choose the wrong order."], "structure": {"cell": {"a": 3.884, "c": 6.807}, "sites": [["Fe", "1a", 0, 0, 0], ["Pd", "1c", 0.5, 0.5, 0], ["Pd", "4i", 0, 0.5, 0.2902], ["P", "1d", 0.5, 0.5, 0.5]], "relaxed_in": "r²SCAN", "starting_structure": "a calculated one, made by putting other elements into a structure from the Materials Project or the Crystallography Open Database and relaxing it with the learned potential PET-OMat"}, "values": {"mean_charges_e": {"Fe": 0.85, "Pd": -0.18, "P": 0.06}, "charges_of_unlike_sites_e": {"Pd1": -0.32, "Pd2": -0.15}, "mean_basin_volumes_Å3": {"Fe": 11.1, "Pd": 15.9, "P": 12.3}}, "ground_state": {"method": "r²SCAN", "program": "our DFT code", "energy_above_hull_meV_per_atom": 0, "magnetic_order": "antiferromagnetic"}, "run_times": {"this_property": ["Our DFT code, r²SCAN single point with Bader charges (14 atoms, 486 k-points, spin-polarised): 27 s on 16 vCPUs (AMD EPYC)."]}}